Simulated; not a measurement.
{"formula": "MgNi4O8", "space_group": "R-3m", "property": "magnetic ordering temperature, exchange couplings and magnons", "method": {"name": "r²SCAN+U (U = 2.4 eV on Ni) fit to collinear orders' energies, with a classical Monte Carlo", "program": "The DFT code and UppASD 6.0.2", "known_error": "On oxides and fluorides with a U it was mostly too low, and came within a quarter of the measured ordering temperature for 7 of 9 in our first test but only 1 of 11 in a second, where it gave 0.1 to 2 times the measured one, and it was far too high for a ferromagnetic iodide."}, "notes": ["These values belong to the calculated collinear order, which may well not be the real one, and another order would have others.", "The couplings are from the energies of collinear orders, with the relaxed crystal held. 6 runs were made, in cells of up to 26 atoms. The k-meshes have 72 to 75 points.", "They are fitted to E = −Σ J e·e over pairs of unit vectors, so a positive J favours parallel spins. There are 3 couplings, out to 8.1 Å, which take in those of longer bonds. They have as many terms as there are energies, so nothing tests the fit.", "The model leaves out anisotropy, which can hold a collinear order against a small gain.", "The Curie–Weiss temperature is much rougher than an ordering temperature, and can have the wrong sign where couplings compete.", "A coupling's neighbours are the number of such pairs that an atom of its first site has, on average.", "With the same couplings, quantum spins S would have mean-field and Curie–Weiss temperatures (S + 1)/S times as large as these classical ones.", "With a U the couplings and magnons may still be too strong. Classical spins order too low, which can hide that in the temperature.", "An element's sites are numbered as they come in the structure.", "The remaining notes are on the crystal's structure and ground state.", "In our tests on oxides of divalent Mn or Ni, the gap in r²SCAN with a U was mostly too narrow, by up to 1.8 eV.", "r²SCAN+U can choose the wrong magnetic order, or give one to a crystal that really has none."], "caution": "Some of these results are doubtful; see the notes after them.", "structure": {"cell": {"a": 5.65, "c": 14.648}, "sites": [["Mg", "3a", 0, 0, 0], ["Ni", "3b", 0, 0, 0.5], ["Ni", "9d", 0.5, 0, 0.5], ["O", "6c", 0, 0, 0.2312], ["O", "18h", 0.154, 0.846, 0.098]], "relaxed_in": "r²SCAN+U (U = 2.4 eV on Ni)", "starting_structure": "a calculated one from the Materials Project"}, "values": {"neel_temperature_K": null, "mean_field_temperature_K": null, "curie_weiss_temperature_K": -26, "model_keeps_the_order": false, "magnon_bandwidth_meV": null, "mean_spins_with_what_they_induce_μB": {"Ni1": 2.0}, "chief_couplings": [{"pair": "Ni1–Ni1", "distance_Å": 5.65, "neighbours": 6, "spins": "67% opposed", "J_meV": -1.05}, {"pair": "Ni1–Ni1", "distance_Å": 5.87, "neighbours": 6, "spins": "67% opposed", "J_meV": -0.09}, {"pair": "Ni1–Ni1", "distance_Å": 8.15, "neighbours": 6, "spins": "parallel", "J_meV": 0.0}]}, "ground_state": {"method": "r²SCAN+U", "program": "dft", "energy_above_hull_meV_per_atom": 55, "magnetic_order": "antiferromagnetic"}, "notes_on_the_results": {"notes": ["All of one atom's couplings add up to: Ni1 +2.31 meV. In such a sum each counts as positive where it favours this order. In the model, parallel spins lie 4.6 meV per spin above this order, with the structure held.", "Cooled in UppASD, the model ends in a spiral or canted state, 0.43 meV per spin below this order. That gain is 27.0% of the cooled state's energy. In that state the Ni1–Ni1 pairs at 5.65 Å that are parallel in this order have a mean cosine of −0.38, and the Ni1–Ni1 pairs at 5.65 Å that are opposed in this order have a mean cosine of −0.56.", "In a classical Monte Carlo (UppASD) the cooled state orders at 3.8 K, against 12 K in mean field. Since that state isn't the collinear order that was calculated, neither of its temperatures is given as a value. In one direction its order has next to no stiffness, since its layers or chains are hardly coupled or since couplings cancel, and a lone layer or chain of such spins never quite orders. So the Monte Carlo's figure is only an estimate: the temperature at which the order spreads across the finite sample that was simulated, or across one of its layers. Whether and where the real crystal orders would depend on its anisotropy and on quantum fluctuations, which are left out."]}, "run_times": {"this_property": ["r²SCAN+U single point, 4 runs (26 atoms, 72 k-points, spin-polarised): 12 to 15 s each on 16 vCPUs (AMD EPYC), summing to 56 s.", "r²SCAN+U single point, 2 runs (26 atoms, 75 k-points, spin-polarised): 25 to 26 s each on 4 vCPUs (AMD EPYC).", "UppASD, classical Heisenberg Monte Carlo temperature scan with the model's ground state (2 spins and 18 couplings per cell, supercells of some thousands of spins): 36 s on 16 vCPUs (AMD EPYC).", "Together these used 28 vCPU-minutes."]}}